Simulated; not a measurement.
{"formula": "BaAu2Zn3", "space_group": "P6/mmm", "property": "electric field gradients and quadrupole couplings", "method": {"name": "r²SCAN", "program": "dft", "known_error": "These runs use's own PAW data, which differ from the ground state's."}, "notes": ["The gradients are for atoms at rest. Vzz is the tensor's principal value of largest size. A coupling is the size of eQVzz/h, for the isotope's tabulated quadrupole moment Q (Stone, IAEA, INDC(NDS)-0833, 2021).", "Spin–orbit coupling is left out, which can move the gradients at and beside Au. In our tests it moved some heavy elements' by next to nothing, and Bi's in Bi₂Se₃ by over half."], "caution": "Some of these results are doubtful; see the notes after them.", "structure": {"cell": {"a": 5.832, "c": 4.251}, "sites": [["Ba", "1a", 0, 0, 0], ["Au", "2c", "1/3", "2/3", 0], ["Zn", "3g", 0.5, 0, 0.5]], "relaxed_in": "r²SCAN", "starting_structure": "a calculated one from the Alexandria database"}, "values": {"sites": {"Ba": {"Vzz_1e21_V_per_m2": 16.6, "asymmetry": 0.0, "isotope": "137Ba", "quadrupole_coupling_size_MHz": 94.9, "highest_NQR_line_MHz": 47.4}, "Au": {"Vzz_1e21_V_per_m2": -11.7, "asymmetry": 0.0, "Vzz_axis": "along c", "isotope": "197Au", "quadrupole_coupling_size_MHz": 155, "highest_NQR_line_MHz": 77.3}, "Zn": {"Vzz_1e21_V_per_m2": 5.66, "asymmetry": 0.58, "isotope": "67Zn", "quadrupole_coupling_size_MHz": 16.7, "highest_NQR_line_MHz": 4.74}}}, "ground_state": {"method": "r²SCAN", "program": "dft", "energy_above_hull_meV_per_atom": 86, "magnetic_order": "none"}, "notes_on_the_results": {"notes": ["By Löwdin's projections in the DFT code, Au's d orbitals hold 9.75 electrons, and dxy + dx²−y² − (dxz + dyz)/2 − dz² is +0.02, with z along the axis of Vzz. These counts move charge from anions to cations, so they compare only between sites with like neighbours, and to about 0.03 electron. A positive imbalance makes Vzz more positive, but uneven p orbitals, which aren't counted, often outweigh it.", "The gradient at Au is less sure than the known error says. Those of linear gold(I) were 11 to 38% too small, and those of square-planar gold(III) up to 1.9 mm/s off, most of all where the measured one is near zero.", "At Ba and Zn, a coarser mesh of k-points may change the gradient by up to a quarter, or by 0.04 × 10²¹ V/m² where it is small.", "The remaining notes are on the crystal's structure and ground state.", "The crystal lies 86 meV per atom above another structure of this formula, one from our own calculations in space group Cmcm."]}, "run_times": {"this_property": ["r²SCAN single point with electric field gradients (6 atoms, 3,724 k-points): 15 s on 4 vCPUs (Intel Xeon).", "r²SCAN single point with electric field gradients on a coarser k-mesh as a check (6 atoms, 1,815 k-points): 20 s on 4 vCPUs (Intel Xeon).", "r²SCAN single point (6 atoms, 972 k-points): 29 s on 4 vCPUs (Intel Xeon).", "Together these used 4.3 vCPU-minutes."]}}